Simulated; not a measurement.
{"formula": "TaV2Ru3", "space_group": "P4/mmm", "property": "optical response and colour of a metal", "method": {"name": "r²SCAN", "program": "dft", "known_error": "In our tests on 21 metals, its reflectance near 633 nm missed the measured one by 4 percentage points in the median, but by 19 to 28 in copper, TiN and AuAl₂, and in an earlier test by 38 in VN."}, "notes": ["The spectrum is that of independent particles, without local fields or spin–orbit coupling. The free electrons' damping isn't calculated, but taken as 0.1 eV. The transitions between bands are smeared by 0.1 eV, and their lifetimes, which would smooth peaks and dips, are left out.", "A reflectance is a flat surface's at normal incidence, and the colour is that of its mirror reflection in daylight. They and ε are means over polarisations. The film is free-standing and has that mean ε, and the sunlight is AM1.5G. The sphere is far smaller than the wavelength, and a value for a range is a mean over photon energy.", "The lowest plasmon is taken as the first energy at which ε₁ rises through zero with an ε₂ under 2, or under 5 if that zero is sharp. The strongest peak of energy loss can lie far higher. Over 8 eV ε₁ often grazes zero, so the plasmon can be many eV wide, and another zero could have counted. Its energy hasn't been tested against measurement."], "values": {"unscreened_plasma_energy_of_free_electrons_eV": 4.34, "least_unscreened_plasma_energy_over_polarisations_eV": 2.47, "polarisation_of_plasmon_and_onset": "across c", "lowest_plasmon_eV": 10.41, "interband_onset_eV": null, "reflectance_percent": {"450 nm": 65, "550 nm": 63, "633 nm": 62, "650 nm": 61}, "permittivity_at_633_nm": {"ε1": 19, "ε2": 44}, "interband_ε2": {"0.5 eV": 91, "0.75 eV": 56, "1 eV": 36, "1.25 eV": 31, "1.5 eV": 34, "2 eV": 45, "3 eV": 31, "5 eV": 14}, "colour_CIELAB": {"L*": 83, "a*": 1, "b*": -1, "C*": 1}, "sunlight_absorbed_by_an_opaque_piece_percent": 37, "daylight_through_a_10_nm_film_percent": 9, "width_of_hyperbolic_range_eV": 0.0, "absorption_of_a_small_sphere_in_water_um2_per_um3": {"400 to 700 nm": 6.5, "700 to 1350 nm": 3.3}, "mean_interband_ε2_from_800_to_2500_nm": 45}, "structure": {"cell": {"a": 2.937, "c": 9.86}, "sites": [["Ta", "1a", 0, 0, 0], ["V", "2g", 0, 0, 0.3405], ["Ru", "1d", 0.5, 0.5, 0.5], ["Ru", "2h", 0.5, 0.5, 0.2004]], "relaxed_in": "r²SCAN", "starting_structure": "a calculated one from the Alexandria database"}, "ground_state": {"method": "r²SCAN", "program": "dft", "energy_above_hull_meV_per_atom": 47, "magnetic_order": "none"}, "notes_on_the_results": {"notes": ["The free electrons' plasma energy is 4.34 eV (5.0 across c and 2.5 along c). The plasmon is given for light polarised across c, where the crystal conducts best. That polarisation's ε₁ first rises through zero at 1.07 eV, but with an ε₂ of 38 that is too damped to count as a plasmon. The lowest zero that is sharp, or has little loss, is the plasmon at 10.41 eV.", "Up to 8 eV, the mean ε₂ of the transitions between bands has a local peak of 46 at 2.1 eV. For light polarised across c, the ε₂ of the transitions between bands is already over 1 at 0.3 eV, the lowest energy that is looked at, so no onset is given. A clear window, in which it stays under 1 just above the plasmon, is looked for only where the plasmon lies under 5 eV.", "The absorption of a small sphere of it in water has no strong, clear peak between 0.5 and 5 eV, but rises to 34 μm² per μm³ by 5 eV. The sphere's plasmon needs ε₁ near −3.5 and a small ε₂.", "From 0.3 eV, the lowest energy that is looked at, to 0.62 eV, ε₁ is negative for one polarisation and positive for another, and that is the widest of several such stretches. But to count as hyperbolic it has to be larger in size than ε₂ in both, and no such range is 0.05 eV wide. Within that stretch it comes nearest at 0.30 eV, where ε is −173 + 168i across c and 45 + 155i along c."]}, "run_times": {"this_property": ["r²SCAN single point with independent-particle optics (6 atoms, 726 k-points, 363-point k-mesh for the optics, 102 bands, k·p interpolation between the k-points): 63 s on 4 vCPUs (AMD EPYC)."]}}